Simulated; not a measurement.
{"formula": "Rb4Fe3F12", "space_group": "C2/m", "property": "band gap", "method": {"name": "HSE06, without phonons or spin–orbit coupling", "program": "dft", "known_error": "In our tests on 44 magnetic insulators of 3d metals, HSE06 missed the measured gap, mostly an edge of absorption, by 0.7 eV on average, and was usually too wide."}, "notes": ["The least direct gap is taken within one spin.", "Coordinates of k are in the reciprocal axes of the conventional cell.", "The remaining notes are on the crystal's structure and ground state.", "r²SCAN+U can choose the wrong magnetic order, or give one to a crystal that really has none.", "With a U, an order of the d orbitals can distort a crystal far more than it really does."], "caution": "The crystal's structure or ground state is in some doubt; see the notes after the results.", "structure": {"cell": {"a": 10.174, "b": 5.872, "c": 10.133, "beta": 109.06}, "sites": [["Rb", "4i", 0.1381, 0, 0.4113], ["Rb", "4i", 0.2866, 0, 0.8668], ["Fe", "2a", 0, 0, 0], ["Fe", "4i", 0.4178, 0, 0.2503], ["F", "4i", 0.2165, 0, 0.122], ["F", "4i", 0.3912, 0, 0.6485], ["F", "8j", 0.0441, 0.2593, 0.8809], ["F", "8j", 0.1263, 0.2629, 0.6472]], "relaxed_in": "r²SCAN+U (U = 2.5 eV on Fe)", "starting_structure": "a guess, made by putting other elements into another crystal's structure, and relaxing or resizing it with learned potentials"}, "values": {"band_gap_eV": 2.35, "gap_type": "between opposite spins", "valence_top_at": "zone-boundary point k = (1, 0, −0.5)", "conduction_bottom_at": "zone-boundary point k = (0, 0, 0.5)", "least_direct_gap_eV": 4.3, "least_direct_gap_at": "zone-boundary point k = (1, 0, −0.5)", "sizes_of_the_largest_moments_within_atomic_spheres_μB": {"Fe": 4.04, "F": 0.13}}, "ground_state": {"method": "r²SCAN+U", "program": "dft", "energy_above_hull_meV_per_atom": 2, "band_gap_eV": 1.67, "magnetic_order": "ferrimagnetic", "kind_of_order_is_decided_in_this_method": false}, "notes_on_the_results": {"notes": ["The valence top is in the majority spin, and the conduction bottom in the other.", "The remaining notes are on the crystal's structure and ground state.", "The crystal's relaxation began in space group R-3m with 19 atoms in the primitive cell, and didn't keep that symmetry.", "The magnetic order is undecided, since the lowest states are too close to rank with confidence."]}, "run_times": {"this_property": ["HSE06 single point with band energies (19 atoms, 24 k-points, bands at 3 k-points, spin-polarised): 83 s on 16 vCPUs (Intel Xeon)."]}}